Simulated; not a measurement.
{"formula": "NbO2", "space_group": "I4_1/a", "property": "relaxed structure and ground state", "method": {"name": "r²SCAN", "program": "ABINIT 10.8.3", "in_general": "The crystal is relaxed with density functional theory in ABINIT, a plane-wave PAW code, using r²SCAN, a meta-GGA functional, with spin. DFT starts from a learned potential's guess (PET-MAD or PET-OMat) where that lies near the starting structure, and from the starting structure too where the guess goes far. A few collinear magnetic orders are tried wherever a moment survives, and the relaxation keeps the starting symmetry unless such an order lowers it. All this is at 0 K, for perfectly ordered crystals, without zero-point energy, spin–orbit coupling, a Hubbard U or long-range dispersion forces. ABINIT's PAW files are the JTH set, which was made with PBE.", "caveats": ["With this program's PAW files, the formation energies of some oxides, nitrides and fluorides lay 0.04 to 0.07 eV per atom from another program's in tests."]}, "values": {"volume_Å3_per_atom": 11.74, "density_g_per_cm3": 5.89, "formation_energy_eV_per_atom": -2.796, "band_gap_eV": 0.71, "least_direct_gap_eV": 0.79, "magnetic_order": "none"}, "structure": {"origin_choice": 2, "cell": {"a": 13.721, "c": 5.988}, "sites": [["Nb", "16f", 0.1141, 0.1245, 0.4738], ["Nb", "16f", 0.1251, 0.3846, 0.2207], ["O", "16f", 0.0127, 0.3743, -0.0101], ["O", "16f", 0.0258, 0.3757, 0.503], ["O", "16f", 0.125, 0.0239, 0.7486], ["O", "16f", 0.1251, 0.0129, 0.2575]], "relaxed_in": "r²SCAN", "starting_structure": "a measured one from the Crystallography Open Database", "before_relaxation": {"space_group": "I4_1/a", "origin_choice": 2, "cell": {"a": 13.7, "c": 5.987}, "sites": [["Nb", "16f", 0.118, 0.125, 0.483], ["Nb", "16f", 0.125, 0.383, 0.234], ["O", "16f", 0.014, 0.37, 0.001], ["O", "16f", 0.029, 0.375, 0.501], ["O", "16f", 0.124, 0.03, 0.743], ["O", "16f", 0.132, 0.016, 0.253]]}}, "measured": ["Measured at an unlisted temperature: a = 13.700 Å and c = 5.987 Å (Arkiv foer Kemi 19, 435, 1962; COD 1538349). The relaxed volume is 0.3% larger. In the measured cell, the relaxed fractional coordinates put every atom within 0.11 Å of its measured place."], "notes_on_the_results": {"notes": ["Relaxed NbO₂: space group I4_1/a, 48 atoms in the primitive cell, 11.74 Å³ per atom, 5.89 g/cm³", "Neighbours: Nb1 has 6 O at 1.93 to 2.15 Å and 1 Nb at 2.68 Å [NbO₆ octahedron, uneven bonds, angles 80 to 100°]. Nb2 has 6 O at 1.92 to 2.18 Å and 1 Nb at 2.68 Å [NbO₆ octahedron, uneven bonds, angles 78 to 98°]. O1 has 3 Nb (1 at 2.01, 1 at 2.03 and 1 at 2.08 Å). O2 has 3 Nb (1 at 1.93, 1 at 2.14 and 1 at 2.17 Å). O3 has 3 Nb (1 at 1.92, 1 at 2.15 and 1 at 2.18 Å). O4 has 3 Nb (1 at 2.01, 1 at 2.05 and 1 at 2.06 Å).", "Formation energy: −2.796 eV per atom, from bcc Nb (space group Im-3m) and O₂ molecules.", "Magnetism: no moments. No lower state came from starting with parallel or opposed spins.", "Band gap (r²SCAN): 0.71 eV, indirect, from a point near k = (0, 0, 0.52) to Γ. The least direct gap is 0.79 eV, at Γ. Here k is in the reciprocal axes of the conventional cell."]}, "run_times": {"this_calculation": ["The learned potential PET-MAD, first guess at the structure, which DFT may not use (48 atoms): 16 s on 4 vCPUs (Intel Xeon).", "ABINIT, r²SCAN single point, 5 runs (48 atoms): from 9.1 min (24 k-points, light settings) to 29 min (24 k-points, spin-polarised, light settings) on 16 vCPUs (AMD EPYC), summing to 1.8 h.", "The learned potential PET-OMat, finite-difference Hessian to precondition DFT's relaxation (48 atoms): 13 s on 4 vCPUs (Intel Xeon).", "ABINIT, r²SCAN relaxation (48 atoms, 24 k-points, 4 steps): 98 min on 16 vCPUs (AMD EPYC).", "ABINIT, r²SCAN single point with band energies (48 atoms, 45 k-points, bands at 44 k-points): 25 min on 16 vCPUs (AMD EPYC).", "Together these used 62 vCPU-hours."]}}